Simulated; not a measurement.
{"formula": "Ni2RuRh", "space_group": "Cm", "property": "altermagnetism and spin splitting", "method": {"name": "r²SCAN", "program": "dft", "known_error": "Its classing of a given order agreed with a second analysis for all 137 antiferromagnets in our tests, so it is as sure as the calculated order and structure."}, "caution": "The crystal's structure or ground state is in some doubt; see the notes after the results.", "structure": {"cell": {"a": 8.586, "b": 2.617, "c": 4.387, "beta": 100.52}, "sites": [["Ni", "2a", 0, 0, 0], ["Ni", "2a", 0.2542, 0, 0.769], ["Ru", "2a", 0.5047, 0, 0.5115], ["Rh", "2a", 0.7525, 0, 0.266]], "relaxed_in": "r²SCAN", "starting_structure": "a calculated one from the Alexandria database"}, "values": {"is_altermagnet": false, "largest_spin_moment_within_a_sphere_μB": 0.26}, "ground_state": {"method": "r²SCAN", "program": "dft", "energy_above_hull_meV_per_atom": 94, "magnetic_order": "antiferromagnetic", "kind_of_order_is_decided_in_this_method": false}, "notes_on_the_results": {"notes": ["In the calculated order, spins are parallel out to 2.53 Å, and opposed in all of the Ni1–Ni2 pairs at 2.57 Å and in none of the Ni1–Ni1 pairs at 2.62 Å. An element's sites are numbered as they come in the structure. The real crystal's pattern can be another.", "It isn't an altermagnet, since a translation takes one spin's atoms to the other's, which makes the two spins' bands the same at every k-point. None of the orders that were searched is one.", "The remaining notes are on the crystal's structure and ground state.", "The magnetic order is undecided, since the lowest states are too close to rank with confidence. Only some starts reach its moments, and DFT often gives such a metal moments that the real one lacks, so this one's may not be real."]}}